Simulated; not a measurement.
{"material": "YNi on Ge(001)", "family": "metallic compounds on silicon and germanium", "design": {"semiconductor": "Ge", "face": "(001)", "contact": "YNi"}, "name": "YNi on Ge(001)", "semiconductor": "Ge", "semiconductor_face": "(001)", "contact": "YNi", "contact_structure": "relaxed from COD 2106095", "contact_space_group": "Pnma", "spin": "none, so any magnetic order is left out", "terminating_element": null, "segregated_element": null, "method": "Periodic cells of alternating semiconductor and contact, each with two interfaces and its own orientation of the contact, which takes the strain. The learned potential PET-MAD chose each cell's endings and arrangement. Our DFT code then relaxed all but the semiconductor's middle in r²SCAN (PAW, 480 eV). A barrier joins r²SCAN's Fermi level to the bulk's HSE06 band edges through the electrostatic potential in that middle, with spin–orbit coupling in the valence edge. It and the interface energy are means of the cell's two interfaces. The interface energy is against the bulk semiconductor and the strained contact, whose strain energy is the learned potential's, at the chemical potentials given, and against the pure element for any added atoms. A relaxation has settled once its forces are under 0.12 eV/Å and the next step promises under 0.03 eV, or once they are under 0.35 eV/Å and two steps have gained under 0.03 eV.", "check_against_measurements": {"summary": "This method failed its comparison with measurements on such contacts. Against published barriers of 12 compound contacts on Si and Ge, half of them sputtered nitrides and most with one reading, it was 0.30 eV off (root mean square). The difference between two contacts was 0.36 eV off, which is worse than the 0.26 eV of predicting none, and had the right sign in only 7 of 18 pairs that differ by 0.2 eV or more. Three of the nitrides, including the worst miss, had an amorphous layer at the interface, which the calculation lacks, but it fails without them too. SiGe and interface energies are unchecked. So these values are this method's, and aren't known to be a real contact's.", "properties": {}}, "known_limit": "In the comparison with measurements, six of the seven contacts on Ge whose electron barriers were calculated under 0.35 eV measure 0.49 to 0.60 eV. So a low calculated electron barrier on Ge, or a high one for holes, is probably not a real contact's.", "notes": ["every interface is clean and at 0 K; the search lets the outer 3 to 4 Å of each crystal mix, which for a reactive metal can take up most or all of the contact, as that may be only 11 Å thick", "the search is short and can miss the lowest arrangement, and the barriers have no image lowering or band bending", "the k-mesh is shifted to leave out the zone's centre, so states at a band's very edge aren't sampled; a negative barrier means that the Fermi level lies in the band, and its size is rough", "VASP supplied the band edges' small steps from the k-mesh to the true extrema, and the spin–orbit shift"], "caution": "Some of these results are doubtful; see the notes after them.", "electron_barrier_eV": 0.33, "hole_barrier_eV": 0.32, "hse06_band_gap_eV": 0.65, "interface_energy_J_per_m2": -1.19, "values_are": "means over the cells", "cells_without_a_result": 0, "barrier_standard_error_eV": 0.11, "barrier_standard_error_is": "from the difference between a cell's two interfaces", "chemical_potentials_against_the_elements_eV": {"Ge": 0.0, "Y": -0.39, "Ni": -0.39}, "cells": [{"contact_face": "(100)", "contact_strains_percent": [4.6, 3.4], "area_angstrom2": 96.6, "formula": "Ge103Ni32Y40", "electron_barrier_eV": 0.31, "hole_barrier_eV": 0.34, "interface_energy_J_per_m2": -1.27, "k_mesh": [6, 2, 1], "largest_force_eV_per_angstrom": 0.103, "relaxation_settled": true, "thickest_mixed_layer_angstrom": 4.0, "contact_atoms": 72, "contact_atoms_over_3.6_angstrom_from_the_semiconductors": 27, "structure_from_the_learned_potential": {"lattice_angstrom": [[4.013, 4.013, 0.0], [-12.04, 12.04, 0.0], [-5.109, 4.646, 38.824]], "species": ["Ni", "Ni", "Ni", "Ni", "Ge", "Ni", "Ge", "Ge", "Ni", "Ni", "Ni", "Ge", "Y", "Ge", "Ge", "Ni", "Ge", "Ge", "Y", "Y", "Y", "Y", "Y", "Ge", "Ge", "Ge", "Ge", "Ge", "Y", "Ge", "Ge", "Ge", "Ge", "Ge", "Ge", "Ge", "Ge", "Ge", "Ge", "Ge", "Ge", "Ge", "Ge", "Ge", "Ge", "Ge", "Ge", "Ge", "Ge", "Ge", "Ge", "Ge", "Ge", "Ge", "Ge", "Ge", "Ge", "Ge", "Ge", "Ge", "Ge", "Ge", "Ge", "Ge", "Ge", "Ge", "Ge", "Ge", "Ge", "Ge", "Ge", "Ge", "Ge", "Ge", "Ge", "Ge", "Ge", "Ge", "Ge", "Ge", "Ge", "Ge", "Ge", "Ge", "Ge", "Ge", "Ge", "Ge", "Ge", "Ge", "Ge", "Ge", "Ge", "Ge", "Ge", "Ge", "Ge", "Ge", "Ge", "Ge", "Ge", "Ge", "Ge", "Ge", "Ge", "Ge", "Ge", "Ge", "Ge", "Ge", "Y", "Ge", "Y", "Ge", "Y", "Y", "Ge", "Y", "Y", "Ge", "Ge", "Y", "Ge", "Y", "Y", "Ni", "Ge", "Ge", "Ge", "Ni", "Ni", "Ni", "Ni", "Ni", "Ni", "Y", "Y", "Y", "Y", "Y", "Y", "Y", "Y", "Ni", "Ni", "Ni", "Ni", "Ni", "Ni", "Ni", "Ni", "Y", "Y", "Y", "Y", "Y", "Y", "Y", "Y", "Ni", "Ni", "Ni", "Ni", "Ni", "Ni", "Ni", "Ni", "Y", "Y", "Y", "Y", "Y", "Y", "Y", "Y"], "cartesian_positions_angstrom": [[-8.219, 11.547, -14.452], [1.058, 2.398, -14.474], [-2.325, 5.476, -14.245], [-2.005, 3.013, -14.23], [-4.535, 6.086, -13.772], [-3.277, 8.003, -13.942], [-8.635, 13.773, -13.76], [-7.539, 9.479, -13.583], [-10.609, 11.626, -13.611], [-5.975, 11.5, -13.478], [-5.876, 7.906, -13.181], [-4.516, 9.771, -13.178], [0.04, 4.49, -12.922], [-1.69, 6.993, -12.539], [-6.04, 13.62, -12.483], [-2.181, 9.554, -12.28], [-1.507, 1.989, -12.234], [1.086, 1.49, -12.294], [-3.357, 4.281, -11.454], [-8.31, 11.71, -11.431], [-8.724, 15.291, -11.313], [-4.01, 11.813, -11.119], [-4.008, 7.97, -10.857], [-6.14, 9.949, -10.196], [0.983, 5.347, -10.254], [-1.523, 6.132, -9.956], [-5.784, 5.895, -9.999], [-6.452, 13.844, -9.98], [0.018, 2.327, -9.71], [-10.063, 12.155, -8.861], [-2.046, 4.015, -8.622], [-6.077, 8.007, -8.559], [2.129, 3.899, -8.547], [-6.08, 11.842, -8.559], [-1.957, 8.05, -8.449], [-8.132, 12.011, -7.199], [-11.914, 12.085, -7.139], [-4.046, 8.022, -7.121], [-4.065, 12.025, -7.124], [0.022, 4.06, -7.118], [-3.954, 4.061, -7.062], [-8.041, 10.044, -5.701], [-8.027, 14.034, -5.73], [-4.016, 6.05, -5.657], [-4.016, 10.029, -5.685], [0.012, 2.042, -5.681], [0.012, 6.048, -5.677], [-2.007, 10.033, -4.257], [-6.02, 10.033, -4.257], [2.007, 6.02, -4.257], [-2.007, 6.02, -4.257], [-6.02, 14.047, -4.257], [2.007, 2.007, -4.257], [-6.02, 8.027, -2.838], [-6.02, 12.04, -2.838], [-2.007, 4.013, -2.838], [-2.007, 8.027, -2.838], [-10.033, 12.04, -2.838], [2.007, 4.013, -2.838], [0.0, 8.027, -1.419], [-4.013, 8.027, -1.419], [4.013, 4.013, -1.419], [0.0, 4.013, -1.419], [-4.013, 12.04, -1.419], [-8.027, 12.04, -1.419], [-4.013, 6.02, 0.0], [-4.013, 10.033, 0.0], [0.0, 2.007, 0.0], [0.0, 6.02, 0.0], [-8.027, 10.033, 0.0], [-8.027, 14.047, 0.0], [2.007, 6.02, 1.419], [-2.007, 6.02, 1.419], [-6.02, 14.047, 1.419], [2.007, 2.007, 1.419], [-2.007, 10.033, 1.419], [-6.02, 10.033, 1.419], [-2.007, 4.013, 2.838], [-2.007, 8.027, 2.838], [-10.033, 12.04, 2.838], [2.007, 4.013, 2.838], [-6.02, 8.027, 2.838], [-6.02, 12.04, 2.838], [4.013, 4.013, 4.257], [0.0, 4.013, 4.257], [-4.013, 12.04, 4.257], [-8.027, 12.04, 4.257], [0.0, 8.027, 4.257], [-4.013, 8.027, 4.257], [-0.102, 2.026, 5.677], [-0.064, 6.024, 5.74], [-7.97, 10.039, 5.661], [-8.006, 14.042, 5.608], [-3.985, 6.005, 5.773], [-3.947, 10.014, 5.684], [2.002, 2.047, 6.929], [-10.014, 10.065, 7.01], [-5.961, 9.955, 7.085], [-2.083, 2.091, 7.187], [-2.009, 9.858, 7.208], [-2.016, 5.902, 7.331], [-5.985, 12.058, 8.362], [-10.001, 12.128, 8.338], [1.997, 3.97, 8.393], [-6.072, 7.913, 8.535], [-2.064, 7.9, 8.891], [-2.16, 3.897, 9.009], [-8.039, 12.113, 9.87], [-0.04, 0.217, 9.857], [-8.045, 8.068, 10.085], [0.341, 5.199, 10.277], [-4.264, 7.829, 10.234], [-10.142, 10.118, 10.542], [-0.179, 8.075, 10.648], [-6.061, 10.141, 10.619], [-9.873, 14.139, 10.768], [-0.813, 2.511, 10.784], [-2.475, 9.96, 11.437], [-2.522, 6.447, 12.242], [0.796, 3.795, 12.89], [-9.403, 11.608, 12.814], [-0.072, 0.511, 12.924], [-5.094, 10.169, 13.42], [-7.995, 8.924, 13.158], [-2.562, 3.054, 13.2], [-5.012, 8.035, 12.52], [-5.045, 6.104, 14.015], [-6.852, 12.003, 13.01], [-9.245, 14.103, 13.846], [-6.66, 14.066, 14.07], [-0.522, 5.307, 14.079], [-3.096, 8.404, 14.039], [-0.847, 7.733, 14.534], [-3.248, 10.758, 14.66], [2.119, 4.821, 14.835], [-8.683, 11.702, 15.64], [0.215, 2.748, 15.674], [-2.688, 5.792, 15.771], [-5.481, 8.554, 15.785], [-5.099, 12.177, 16.422], [-8.115, 15.219, 16.429], [0.728, 6.324, 16.601], [-2.043, 9.222, 16.737], [-7.254, 10.076, 17.55], [-10.229, 13.106, 17.549], [-1.269, 4.179, 17.664], [-4.173, 7.151, 17.838], [-9.718, 10.567, 18.012], [-0.773, 1.561, 17.994], [-3.724, 4.658, 18.266], [-6.769, 7.62, 18.134], [-7.746, 12.55, 18.973], [1.229, 3.532, 18.966], [-1.758, 6.605, 19.199], [-4.789, 9.608, 19.174], [-8.302, 9.026, 20.027], [-11.298, 12.11, 19.898], [-2.217, 2.984, 20.024], [-5.376, 6.102, 20.174], [-6.259, 11.156, 21.02], [-9.233, 14.151, 20.917], [-0.201, 4.996, 20.973], [-3.224, 8.16, 21.18], [-6.792, 13.673, 21.37], [2.323, 4.524, 21.38], [-0.689, 7.642, 21.487], [-3.726, 10.713, 21.808], [-8.707, 11.716, 22.341], [0.484, 2.684, 22.543], [-2.665, 5.603, 22.418], [-5.696, 8.742, 22.542], [-5.503, 12.21, 23.574], [-8.131, 15.287, 23.376], [0.866, 6.084, 23.355], [-2.09, 9.122, 23.718]]}, "structure_relaxed_in_r2scan": {"lattice_angstrom": [[4.013, 4.013, 0.0], [-12.04, 12.04, 0.0], [-5.163, 4.678, 38.815]], "species": ["Ni", "Ni", "Ni", "Ni", "Ge", "Ni", "Ge", "Ge", "Ni", "Ni", "Ni", "Ge", "Y", "Ge", "Ge", "Ni", "Ge", "Ge", "Y", "Y", "Y", "Y", "Y", "Ge", "Ge", "Ge", "Ge", "Ge", "Y", "Ge", "Ge", "Ge", "Ge", "Ge", "Ge", "Ge", "Ge", "Ge", "Ge", "Ge", "Ge", "Ge", "Ge", "Ge", "Ge", "Ge", "Ge", "Ge", "Ge", "Ge", "Ge", "Ge", "Ge", "Ge", "Ge", "Ge", "Ge", "Ge", "Ge", "Ge", "Ge", "Ge", "Ge", "Ge", "Ge", "Ge", "Ge", "Ge", "Ge", "Ge", "Ge", "Ge", "Ge", "Ge", "Ge", "Ge", "Ge", "Ge", "Ge", "Ge", "Ge", "Ge", "Ge", "Ge", "Ge", "Ge", "Ge", "Ge", "Ge", "Ge", "Ge", "Ge", "Ge", "Ge", "Ge", "Ge", "Ge", "Ge", "Ge", "Ge", "Ge", "Ge", "Ge", "Ge", "Ge", "Ge", "Ge", "Ge", "Ge", "Ge", "Y", "Ge", "Y", "Ge", "Y", "Y", "Ge", "Y", "Y", "Ge", "Ge", "Y", "Ge", "Y", "Y", "Ni", "Ge", "Ge", "Ge", "Ni", "Ni", "Ni", "Ni", "Ni", "Ni", "Y", "Y", "Y", "Y", "Y", "Y", "Y", "Y", "Ni", "Ni", "Ni", "Ni", "Ni", "Ni", "Ni", "Ni", "Y", "Y", "Y", "Y", "Y", "Y", "Y", "Y", "Ni", "Ni", "Ni", "Ni", "Ni", "Ni", "Ni", "Ni", "Y", "Y", "Y", "Y", "Y", "Y", "Y", "Y"], "cartesian_positions_angstrom": [[-8.266, 11.511, -14.351], [1.084, 2.374, -14.515], [-2.278, 5.472, -14.241], [-1.973, 3.048, -14.193], [-4.456, 6.049, -13.689], [-3.287, 8.002, -13.944], [-8.618, 13.772, -13.71], [-7.484, 9.438, -13.546], [-10.679, 11.511, -13.599], [-6.038, 11.455, -13.407], [-5.815, 7.872, -13.219], [-4.509, 9.786, -13.232], [0.049, 4.446, -12.952], [-1.684, 7.025, -12.56], [-5.989, 13.581, -12.441], [-2.172, 9.552, -12.276], [-1.5, 1.913, -12.224], [1.104, 1.43, -12.357], [-3.304, 4.231, -11.449], [-8.302, 11.685, -11.415], [-8.769, 15.236, -11.254], [-3.971, 11.8, -11.132], [-4.0, 7.988, -10.862], [-6.134, 9.98, -10.076], [0.937, 5.325, -10.286], [-1.517, 6.149, -9.889], [-5.754, 5.899, -9.994], [-6.455, 13.85, -9.946], [-0.016, 2.326, -9.708], [-10.054, 12.149, -8.825], [-2.052, 4.031, -8.6], [-6.065, 7.996, -8.532], [2.088, 3.9, -8.546], [-6.078, 11.879, -8.506], [-1.985, 8.083, -8.416], [-8.142, 12.023, -7.169], [-11.944, 12.093, -7.126], [-4.053, 8.036, -7.078], [-4.056, 12.025, -7.097], [0.005, 4.077, -7.105], [-3.962, 4.072, -7.057], [-8.04, 10.048, -5.692], [-8.034, 14.043, -5.722], [-4.019, 6.05, -5.648], [-4.019, 10.039, -5.666], [0.01, 2.05, -5.679], [0.008, 6.064, -5.673], [-2.007, 10.033, -4.257], [-6.02, 10.033, -4.257], [2.007, 6.02, -4.257], [-2.007, 6.02, -4.257], [-6.02, 14.047, -4.257], [2.007, 2.007, -4.257], [-6.02, 8.027, -2.838], [-6.02, 12.04, -2.838], [-2.007, 4.013, -2.838], [-2.007, 8.027, -2.838], [-10.033, 12.04, -2.838], [2.007, 4.013, -2.838], [0.0, 8.027, -1.419], [-4.013, 8.027, -1.419], [4.013, 4.013, -1.419], [0.0, 4.013, -1.419], [-4.013, 12.04, -1.419], [-8.027, 12.04, -1.419], [-4.013, 6.02, 0.0], [-4.013, 10.033, 0.0], [0.0, 2.007, 0.0], [0.0, 6.02, 0.0], [-8.027, 10.033, 0.0], [-8.027, 14.047, 0.0], [2.007, 6.02, 1.419], [-2.007, 6.02, 1.419], [-6.02, 14.047, 1.419], [2.007, 2.007, 1.419], [-2.007, 10.033, 1.419], [-6.02, 10.033, 1.419], [-2.007, 4.013, 2.838], [-2.007, 8.027, 2.838], [-10.033, 12.04, 2.838], [2.007, 4.013, 2.838], [-6.02, 8.027, 2.838], [-6.02, 12.04, 2.838], [4.013, 4.013, 4.257], [0.0, 4.013, 4.257], [-4.013, 12.04, 4.257], [-8.027, 12.04, 4.257], [0.0, 8.027, 4.257], [-4.013, 8.027, 4.257], [-0.076, 2.031, 5.665], [-0.061, 6.016, 5.728], [-7.983, 10.044, 5.658], [-8.012, 14.04, 5.612], [-4.005, 6.012, 5.742], [-3.954, 10.014, 5.674], [2.006, 2.058, 6.935], [-10.02, 10.068, 7.007], [-5.966, 9.966, 7.061], [-2.063, 2.072, 7.147], [-2.014, 9.894, 7.185], [-2.038, 5.932, 7.291], [-5.974, 12.06, 8.356], [-10.009, 12.136, 8.342], [2.029, 3.969, 8.388], [-6.071, 7.942, 8.53], [-2.071, 7.94, 8.85], [-2.142, 3.906, 8.918], [-8.026, 12.098, 9.815], [-0.03, 0.202, 9.868], [-8.032, 8.065, 10.1], [0.372, 5.172, 10.283], [-4.25, 7.818, 10.2], [-10.143, 10.106, 10.594], [-0.155, 8.043, 10.572], [-6.041, 10.149, 10.642], [-9.85, 14.105, 10.814], [-0.773, 2.522, 10.742], [-2.453, 9.944, 11.409], [-2.491, 6.44, 12.209], [0.763, 3.761, 12.864], [-9.404, 11.574, 12.87], [-0.094, 0.499, 12.96], [-5.02, 10.12, 13.383], [-7.962, 8.898, 13.159], [-2.555, 3.047, 13.145], [-4.942, 7.995, 12.47], [-5.075, 6.124, 14.027], [-6.831, 11.944, 13.109], [-9.221, 14.069, 13.868], [-6.68, 14.04, 14.058], [-0.501, 5.334, 14.047], [-3.077, 8.444, 14.003], [-0.841, 7.738, 14.492], [-3.285, 10.748, 14.757], [2.108, 4.818, 14.834], [-8.698, 11.709, 15.675], [0.235, 2.753, 15.68], [-2.679, 5.795, 15.743], [-5.484, 8.564, 15.788], [-5.142, 12.181, 16.412], [-8.151, 15.22, 16.445], [0.73, 6.317, 16.609], [-2.031, 9.215, 16.746], [-7.273, 10.061, 17.544], [-10.275, 13.097, 17.567], [-1.288, 4.143, 17.663], [-4.183, 7.142, 17.83], [-9.724, 10.581, 18.005], [-0.746, 1.588, 17.988], [-3.686, 4.675, 18.249], [-6.705, 7.659, 18.139], [-7.751, 12.55, 18.992], [1.238, 3.533, 18.99], [-1.758, 6.605, 19.221], [-4.772, 9.61, 19.165], [-8.296, 9.043, 19.999], [-11.3, 12.106, 19.912], [-2.211, 2.996, 20.043], [-5.346, 6.089, 20.182], [-6.219, 11.192, 21.02], [-9.212, 14.174, 20.944], [-0.155, 5.027, 20.997], [-3.205, 8.168, 21.188], [-6.775, 13.668, 21.367], [2.3, 4.517, 21.404], [-0.696, 7.581, 21.512], [-3.772, 10.682, 21.744], [-8.693, 11.696, 22.34], [0.484, 2.68, 22.601], [-2.675, 5.578, 22.462], [-5.731, 8.73, 22.523], [-5.494, 12.233, 23.566], [-8.087, 15.277, 23.378], [0.841, 6.042, 23.42], [-2.126, 9.127, 23.705]]}}, {"contact_face": "(110)", "contact_strains_percent": [3.4, 3.0], "area_angstrom2": 96.6, "formula": "Ge107Ni32Y39", "electron_barrier_eV": 0.35, "hole_barrier_eV": 0.3, "interface_energy_J_per_m2": -1.12, "rough_electron_barriers_at_the_semiconductors_upper_and_lower_faces_from_the_field_in_its_middle_eV": [0.57, 0.13], "k_mesh": [6, 2, 1], "largest_force_eV_per_angstrom": 0.101, "relaxation_settled": true, "thickest_mixed_layer_angstrom": 4.3, "contact_atoms": 71, "contact_atoms_over_3.6_angstrom_from_the_semiconductors": 28, "structure_from_the_learned_potential": {"lattice_angstrom": [[4.013, 4.013, 0.0], [-12.04, 12.04, 0.0], [4.445, -1.109, 40.014]], "species": ["Ni", "Ni", "Ni", "Ni", "Ni", "Ge", "Y", "Y", "Ge", "Ni", "Ge", "Ge", "Ge", "Ge", "Y", "Y", "Ni", "Ni", "Y", "Y", "Y", "Y", "Y", "Y", "Ge", "Ge", "Ge", "Ge", "Ge", "Ge", "Ge", "Ge", "Ge", "Ge", "Ge", "Ge", "Ge", "Ge", "Ge", "Ge", "Ge", "Ge", "Ge", "Ge", "Ge", "Ge", "Ge", "Ge", "Ge", "Ge", "Ge", "Ge", "Ge", "Ge", "Ge", "Ge", "Ge", "Ge", "Ge", "Ge", "Ge", "Ge", "Ge", "Ge", "Ge", "Ge", "Ge", "Ge", "Ge", "Ge", "Ge", "Ge", "Ge", "Ge", "Ge", "Ge", "Ge", "Ge", "Ge", "Ge", "Ge", "Ge", "Ge", "Ge", "Ge", "Ge", "Ge", "Ge", "Ge", "Ge", "Ge", "Ge", "Ge", "Ge", "Ge", "Ge", "Ge", "Ge", "Ge", "Ge", "Ge", "Ge", "Ge", "Ge", "Ge", "Ge", "Ge", "Ge", "Ge", "Ge", "Ge", "Ge", "Ge", "Ge", "Ge", "Ge", "Y", "Ge", "Y", "Ge", "Ge", "Ge", "Ni", "Ge", "Ni", "Y", "Ge", "Y", "Y", "Ni", "Ni", "Ge", "Ge", "Ge", "Y", "Y", "Y", "Y", "Ni", "Ni", "Ni", "Ni", "Y", "Y", "Y", "Y", "Ni", "Ni", "Ni", "Ni", "Y", "Y", "Y", "Y", "Ni", "Ni", "Ni", "Ni", "Y", "Y", "Y", "Y", "Ni", "Ni", "Ni", "Ni", "Y", "Y", "Y", "Y", "Ni", "Ni", "Ni", "Ni", "Y", "Y", "Y", "Y"], "cartesian_positions_angstrom": [[-1.88, 4.432, -15.432], [-3.423, 9.965, -15.146], [-8.208, 10.969, -15.314], [3.014, 3.676, -14.806], [-1.809, 7.704, -15.035], [-8.841, 13.42, -14.817], [-6.437, 8.882, -14.605], [-0.114, 2.343, -14.425], [-3.834, 7.84, -13.809], [-10.228, 11.84, -13.772], [-3.659, 3.92, -13.684], [1.54, 4.461, -13.281], [-4.648, 11.036, -13.391], [-9.084, 9.765, -13.418], [-1.834, 9.841, -12.994], [-1.634, 5.84, -13.069], [2.199, 2.151, -12.66], [1.726, 6.522, -12.316], [-7.558, 12.074, -12.425], [0.249, 0.15, -11.652], [-4.179, 12.16, -10.828], [-4.061, 8.127, -10.801], [0.332, 3.939, -10.761], [-3.838, 4.029, -10.61], [-9.391, 13.858, -10.373], [-6.564, 13.898, -10.05], [-6.214, 10.125, -10.173], [-2.035, 10.098, -10.082], [-1.866, 6.065, -10.083], [-1.662, 2.015, -10.083], [-10.023, 11.964, -8.725], [-6.171, 11.982, -8.499], [2.221, 3.907, -8.632], [-6.083, 8.125, -8.532], [-1.99, 8.078, -8.499], [-1.866, 4.036, -8.47], [-8.138, 11.984, -7.096], [-11.93, 12.064, -7.137], [-4.089, 12.06, -7.122], [0.168, 4.007, -7.132], [-4.036, 8.05, -7.12], [0.056, 8.034, -7.103], [-8.041, 10.017, -5.658], [-8.028, 14.044, -5.71], [-4.011, 6.036, -5.688], [-4.014, 10.057, -5.69], [0.009, 2.009, -5.687], [0.018, 6.007, -5.692], [-2.007, 10.033, -4.257], [-6.02, 10.033, -4.257], [2.007, 6.02, -4.257], [-2.007, 6.02, -4.257], [-6.02, 14.047, -4.257], [2.007, 2.007, -4.257], [-6.02, 8.027, -2.838], [-6.02, 12.04, -2.838], [-2.007, 4.013, -2.838], [-2.007, 8.027, -2.838], [-10.033, 12.04, -2.838], [2.007, 4.013, -2.838], [0.0, 8.027, -1.419], [-4.013, 8.027, -1.419], [4.013, 4.013, -1.419], [0.0, 4.013, -1.419], [-4.013, 12.04, -1.419], [-8.027, 12.04, -1.419], [-4.013, 6.02, 0.0], [-4.013, 10.033, 0.0], [0.0, 2.007, 0.0], [0.0, 6.02, 0.0], [-8.027, 10.033, 0.0], [-8.027, 14.047, 0.0], [2.007, 6.02, 1.419], [-2.007, 6.02, 1.419], [-6.02, 14.047, 1.419], [2.007, 2.007, 1.419], [-2.007, 10.033, 1.419], [-6.02, 10.033, 1.419], [-2.007, 4.013, 2.838], [-2.007, 8.027, 2.838], [-10.033, 12.04, 2.838], [2.007, 4.013, 2.838], [-6.02, 8.027, 2.838], [-6.02, 12.04, 2.838], [4.013, 4.013, 4.257], [0.0, 4.013, 4.257], [-4.013, 12.04, 4.257], [-8.027, 12.04, 4.257], [0.0, 8.027, 4.257], [-4.013, 8.027, 4.257], [0.013, 2.012, 5.72], [-0.044, 6.011, 5.671], [-8.085, 10.046, 5.695], [-7.968, 14.06, 5.671], [-4.021, 6.003, 5.685], [-4.039, 10.03, 5.664], [-6.06, 10.1, 7.061], [-2.036, 9.951, 7.079], [1.945, 5.989, 7.112], [-9.932, 14.07, 7.1], [-2.023, 6.064, 7.139], [-10.051, 10.125, 7.209], [-6.093, 8.022, 8.346], [-1.896, 3.988, 8.498], [-6.093, 12.074, 8.563], [2.181, 4.02, 8.571], [-1.849, 8.028, 8.63], [-9.914, 12.18, 8.682], [-4.132, 7.923, 9.763], [-4.007, 12.016, 9.81], [0.111, 3.342, 9.769], [0.153, 0.779, 10.036], [-7.936, 12.119, 10.249], [-2.852, 4.102, 10.743], [-4.181, 10.011, 11.173], [-4.468, 5.978, 11.324], [-1.584, 7.086, 11.333], [-7.999, 9.859, 11.402], [2.352, 2.962, 11.699], [-0.419, 4.407, 12.05], [-6.564, 13.098, 12.333], [1.83, 6.068, 12.379], [-6.109, 10.664, 12.656], [0.499, 0.736, 12.696], [-2.155, 9.583, 12.789], [-4.68, 8.186, 13.361], [-3.801, 11.083, 13.461], [-9.069, 11.545, 13.595], [-3.118, 4.76, 13.734], [-0.405, 2.813, 13.784], [-7.756, 14.425, 13.889], [-1.822, 7.603, 14.207], [1.919, 2.368, 14.462], [-7.126, 9.387, 14.507], [0.242, 5.464, 14.88], [-5.9, 12.108, 15.15], [-0.231, 0.54, 15.625], [-2.317, 10.184, 15.739], [-5.265, 8.948, 16.102], [-10.308, 10.666, 16.228], [-0.358, 8.162, 16.223], [0.86, 3.158, 16.325], [-3.006, 6.908, 16.822], [-8.908, 13.253, 16.869], [-7.736, 9.776, 17.375], [-1.738, 3.575, 17.277], [-6.288, 12.482, 17.898], [-0.281, 6.227, 17.729], [-5.602, 7.663, 18.04], [0.386, 1.7, 18.182], [-4.376, 10.335, 18.527], [1.704, 4.326, 18.645], [-0.886, 8.917, 18.993], [-6.845, 15.069, 18.993], [-3.662, 7.582, 19.505], [-9.671, 13.657, 19.546], [1.055, 6.94, 19.784], [-4.947, 12.994, 19.845], [-1.563, 5.694, 20.29], [-7.594, 11.731, 20.351], [-6.278, 8.235, 20.655], [-0.267, 2.3, 20.843], [-4.922, 10.973, 21.159], [1.082, 4.993, 21.258], [-4.192, 6.262, 21.461], [-10.237, 12.292, 21.467], [-2.961, 8.914, 21.953], [-8.9, 14.876, 21.933], [0.589, 7.615, 22.529], [-5.562, 13.68, 22.573], [-2.337, 6.237, 22.993], [-8.292, 12.236, 23.034], [2.538, 5.294, 23.067], [-3.648, 11.598, 23.038], [0.037, 4.568, 23.945], [-6.312, 10.284, 23.625], [-5.116, 6.98, 24.054], [-10.918, 12.806, 24.197]]}, "structure_relaxed_in_r2scan": {"lattice_angstrom": [[4.013, 4.013, 0.0], [-12.04, 12.04, 0.0], [4.435, -1.083, 40.016]], "species": ["Ni", "Ni", "Ni", "Ni", "Ni", "Ge", "Y", "Y", "Ge", "Ni", "Ge", "Ge", "Ge", "Ge", "Y", "Y", "Ni", "Ni", "Y", "Y", "Y", "Y", "Y", "Y", "Ge", "Ge", "Ge", "Ge", "Ge", "Ge", "Ge", "Ge", "Ge", "Ge", "Ge", "Ge", "Ge", "Ge", "Ge", "Ge", "Ge", "Ge", "Ge", "Ge", "Ge", "Ge", "Ge", "Ge", "Ge", "Ge", "Ge", "Ge", "Ge", "Ge", "Ge", "Ge", "Ge", "Ge", "Ge", "Ge", "Ge", "Ge", "Ge", "Ge", "Ge", "Ge", "Ge", "Ge", "Ge", "Ge", "Ge", "Ge", "Ge", "Ge", "Ge", "Ge", "Ge", "Ge", "Ge", "Ge", "Ge", "Ge", "Ge", "Ge", "Ge", "Ge", "Ge", "Ge", "Ge", "Ge", "Ge", "Ge", "Ge", "Ge", "Ge", "Ge", "Ge", "Ge", "Ge", "Ge", "Ge", "Ge", "Ge", "Ge", "Ge", "Ge", "Ge", "Ge", "Ge", "Ge", "Ge", "Ge", "Ge", "Ge", "Ge", "Ge", "Y", "Ge", "Y", "Ge", "Ge", "Ge", "Ni", "Ge", "Ni", "Y", "Ge", "Y", "Y", "Ni", "Ni", "Ge", "Ge", "Ge", "Y", "Y", "Y", "Y", "Ni", "Ni", "Ni", "Ni", "Y", "Y", "Y", "Y", "Ni", "Ni", "Ni", "Ni", "Y", "Y", "Y", "Y", "Ni", "Ni", "Ni", "Ni", "Y", "Y", "Y", "Y", "Ni", "Ni", "Ni", "Ni", "Y", "Y", "Y", "Y", "Ni", "Ni", "Ni", "Ni", "Y", "Y", "Y", "Y"], "cartesian_positions_angstrom": [[-1.896, 4.514, -15.404], [-3.45, 9.984, -15.138], [-8.139, 11.038, -15.297], [3.035, 3.7, -14.82], [-1.774, 7.601, -15.024], [-8.953, 13.441, -14.842], [-6.384, 8.912, -14.618], [-0.094, 2.33, -14.445], [-3.811, 7.796, -13.855], [-10.212, 11.83, -13.721], [-3.649, 3.91, -13.647], [1.568, 4.43, -13.252], [-4.635, 11.111, -13.388], [-9.011, 9.785, -13.453], [-1.862, 9.833, -13.015], [-1.628, 5.824, -13.002], [2.209, 2.133, -12.592], [1.667, 6.491, -12.278], [-7.439, 12.095, -12.527], [0.262, 0.122, -11.658], [-4.157, 12.186, -10.826], [-4.06, 8.127, -10.796], [0.279, 3.927, -10.758], [-3.857, 4.026, -10.571], [-9.357, 13.875, -10.285], [-6.648, 13.858, -9.998], [-6.232, 10.165, -10.12], [-2.045, 10.104, -10.147], [-1.894, 6.063, -10.09], [-1.618, 1.958, -10.086], [-10.028, 11.953, -8.722], [-6.146, 11.976, -8.438], [2.177, 3.92, -8.604], [-6.09, 8.114, -8.528], [-2.013, 8.078, -8.489], [-1.885, 4.014, -8.458], [-8.142, 11.982, -7.084], [-11.944, 12.068, -7.138], [-4.071, 12.056, -7.079], [0.133, 4.001, -7.098], [-4.048, 8.053, -7.096], [0.035, 8.032, -7.084], [-8.04, 10.022, -5.645], [-8.033, 14.049, -5.711], [-4.015, 6.034, -5.687], [-4.016, 10.05, -5.674], [0.007, 1.998, -5.677], [0.016, 6.011, -5.683], [-2.007, 10.033, -4.257], [-6.02, 10.033, -4.257], [2.007, 6.02, -4.257], [-2.007, 6.02, -4.257], [-6.02, 14.047, -4.257], [2.007, 2.007, -4.257], [-6.02, 8.027, -2.838], [-6.02, 12.04, -2.838], [-2.007, 4.013, -2.838], [-2.007, 8.027, -2.838], [-10.033, 12.04, -2.838], [2.007, 4.013, -2.838], [0.0, 8.027, -1.419], [-4.013, 8.027, -1.419], [4.013, 4.013, -1.419], [0.0, 4.013, -1.419], [-4.013, 12.04, -1.419], [-8.027, 12.04, -1.419], [-4.013, 6.02, 0.0], [-4.013, 10.033, 0.0], [0.0, 2.007, 0.0], [0.0, 6.02, 0.0], [-8.027, 10.033, 0.0], [-8.027, 14.047, 0.0], [2.007, 6.02, 1.419], [-2.007, 6.02, 1.419], [-6.02, 14.047, 1.419], [2.007, 2.007, 1.419], [-2.007, 10.033, 1.419], [-6.02, 10.033, 1.419], [-2.007, 4.013, 2.838], [-2.007, 8.027, 2.838], [-10.033, 12.04, 2.838], [2.007, 4.013, 2.838], [-6.02, 8.027, 2.838], [-6.02, 12.04, 2.838], [4.013, 4.013, 4.257], [0.0, 4.013, 4.257], [-4.013, 12.04, 4.257], [-8.027, 12.04, 4.257], [0.0, 8.027, 4.257], [-4.013, 8.027, 4.257], [0.02, 2.02, 5.716], [-0.035, 6.01, 5.661], [-8.068, 10.042, 5.693], [-7.966, 14.062, 5.664], [-4.024, 6.003, 5.681], [-4.034, 10.031, 5.663], [-6.048, 10.085, 7.066], [-2.034, 9.959, 7.078], [1.958, 6.01, 7.102], [-9.931, 14.09, 7.091], [-2.014, 6.075, 7.112], [-10.041, 10.097, 7.2], [-6.079, 8.017, 8.372], [-1.872, 4.012, 8.488], [-6.077, 12.05, 8.567], [2.195, 4.048, 8.575], [-1.828, 8.029, 8.605], [-9.915, 12.178, 8.631], [-4.107, 7.913, 9.775], [-3.997, 12.004, 9.835], [0.126, 3.372, 9.77], [0.186, 0.797, 10.02], [-7.951, 12.131, 10.211], [-2.917, 4.049, 10.711], [-4.124, 9.992, 11.196], [-4.456, 5.982, 11.322], [-1.595, 7.05, 11.301], [-8.016, 9.891, 11.374], [2.355, 2.903, 11.67], [-0.414, 4.39, 12.058], [-6.567, 13.066, 12.319], [1.8, 6.13, 12.318], [-6.115, 10.655, 12.642], [0.474, 0.661, 12.637], [-2.178, 9.616, 12.775], [-4.654, 8.169, 13.349], [-3.854, 11.055, 13.536], [-9.063, 11.527, 13.587], [-3.132, 4.779, 13.718], [-0.352, 2.733, 13.722], [-7.752, 14.389, 13.858], [-1.798, 7.623, 14.157], [1.957, 2.359, 14.451], [-7.114, 9.355, 14.485], [0.246, 5.446, 14.858], [-5.953, 12.124, 15.154], [-0.236, 0.534, 15.606], [-2.268, 10.219, 15.738], [-5.179, 9.082, 16.021], [-10.333, 10.616, 16.288], [-0.357, 8.152, 16.18], [0.876, 3.119, 16.298], [-2.989, 6.957, 16.798], [-8.952, 13.23, 16.898], [-7.73, 9.786, 17.351], [-1.72, 3.603, 17.319], [-6.292, 12.531, 17.868], [-0.267, 6.304, 17.749], [-5.598, 7.744, 17.966], [0.404, 1.724, 18.162], [-4.365, 10.35, 18.507], [1.69, 4.327, 18.614], [-0.889, 8.942, 18.974], [-6.886, 15.052, 19.031], [-3.681, 7.594, 19.475], [-9.718, 13.633, 19.586], [1.014, 6.92, 19.782], [-4.968, 12.975, 19.806], [-1.588, 5.701, 20.288], [-7.595, 11.688, 20.328], [-6.276, 8.239, 20.637], [-0.264, 2.298, 20.82], [-4.907, 11.019, 21.169], [1.074, 4.998, 21.226], [-4.156, 6.284, 21.438], [-10.208, 12.301, 21.512], [-2.953, 8.936, 21.916], [-8.92, 14.89, 21.972], [0.55, 7.611, 22.54], [-5.584, 13.657, 22.531], [-2.329, 6.232, 22.994], [-8.34, 12.174, 23.048], [2.504, 5.299, 23.029], [-3.658, 11.572, 23.037], [-0.019, 4.516, 23.908], [-6.313, 10.258, 23.676], [-5.049, 6.961, 24.012], [-10.921, 12.837, 24.243]]}}], "notes_on_the_results": {"notes": ["the chemical potentials given are in the middle of the range that the two crystals allow; the search could add or remove atoms at those, as if from a reservoir, and the interface energy includes what that gained; had the two crystals been their only source, with pure elements left over, the same cells would give about −0.9 J/m², or less if those elements reacted in turn", "at electron barriers under 0.28 eV the Fermi level is inside r²SCAN's own conduction band, whose electrons may hold the barrier up", "in all of its cells the two crystals have mixed, so the interface isn't abrupt: the barrier there is that of the mixed layer found, and not of the contact's own crystal and face, and the interface energy includes the heat of that reaction, as far as this thin cell and short search let it go"]}, "run_times": ["structure search with the learned potential PET-MAD, 2 runs (175 to 178 atoms): 821 to 892 s each on 16 vCPUs (AMD EPYC).", "r²SCAN relaxation in our DFT code, 2 runs (175 to 178 atoms): 213 to 353 s each on 60 vCPUs (AMD EPYC).", "r²SCAN single point in our DFT code (175 atoms): 475 s on 60 vCPUs (AMD EPYC).", "r²SCAN single point in our DFT code (178 atoms): 214 s on 60 vCPUs (AMD EPYC)."]}